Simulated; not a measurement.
{"formula": "CaMnTe2", "space_group": "P-3m1", "property": "relaxed structure and formation energy", "method": {"name": "r²SCAN+rVV10", "program": "dft"}, "notes": ["A learned potential took the relaxation's first steps, and DFT finished it. No distortion of lower symmetry was looked for, except any that an order of spins or orbitals brings, so the crystal may be unstable against one.", "The values with spin–orbit coupling rest on a further run, with no atom moved and the spins started along c. All the others leave it out.", "The hull is built from a list of measured and predicted phases of these elements, in the same method. Most of those were relaxed by a learned potential and then loosely by DFT, which in a few left the potential's cell as it was.", "In our tests the cohesive energies of 22 transition metals missed by 0.4 eV per atom on average, and a compound carries its elements' errors in proportion.", "The formation energy is relative to fcc Ca, antiferromagnetic δ-Mn (lower in r²SCAN+rVV10 than its usual form) and trigonal Te.", "Our list of phases has no other structure of this formula, so none was compared.", "Its gap is called direct or indirect in the zone of the magnetic cell, which is 4 times as large as the crystal's primitive cell and folds its bands.", "Without a U, the gap in r²SCAN+rVV10 of a compound with moments on an open d shell can be several times too narrow.", "r²SCAN+rVV10 can choose the wrong magnetic order, or give one to a crystal that really has none."], "structure": {"cell": {"a": 4.265, "c": 7.151}, "sites": [["Ca", "1a", 0, 0, 0], ["Mn", "1b", 0, 0, 0.5], ["Te", "2d", "1/3", "2/3", 0.2749]], "relaxed_in": "r²SCAN+rVV10", "before_relaxation": {"source": "a calculated one from the Alexandria database", "space_group": "P-3m1", "cell": {"a": 4.289, "c": 7.169}, "sites": [["Ca", "1a", 0, 0, 0], ["Mn", "1b", 0, 0, 0.5], ["Te", "2d", "1/3", "2/3", 0.2778]]}}, "values": {"formation_energy_eV_per_atom": -1.187, "energy_above_hull_meV_per_atom": 60, "cohesive_energy_eV_per_atom": 3.86, "band_gap_eV": 1.27, "gap_is_direct": false, "least_direct_gap_eV": 1.39, "density_g_per_cm3": 5.16, "volume_Å3_per_atom": 28.17, "magnetic_order": "antiferromagnetic", "kind_of_order_is_decided_in_this_method": true, "net_moment_μB_per_formula_unit": 0.0, "formation_energy_with_spin_orbit_eV_per_atom": -1.178, "band_gap_with_spin_orbit_eV": 1.21, "dimensions_of_bonding": 3, "is_polar": false, "nearest_neighbours_Å": {"Mn–Te": 2.94, "Ca–Te": 3.15}, "neighbours": {"Ca": "6 Te at 3.15 Å [CaTe₆ octahedron, angles 85 to 95°]", "Mn": "6 Te at 2.94 Å [MnTe₆ octahedron]", "Te": "3 Mn at 2.94 Å and 3 Ca at 3.15 Å"}, "shortest_distances_of_other_pairs_Å": {"Ca–Mn": 3.58}, "lowest_mixture_of_other_formulas": [{"formula": "CaTe", "space_group": "Fm-3m", "share_of_atoms": 0.5, "formation_energy_eV_per_atom": -1.927, "structure_is_from": "the Materials Project"}, {"formula": "MnTe", "space_group": "P4/nmm", "share_of_atoms": 0.5, "formation_energy_eV_per_atom": -0.568, "structure_is_from": "our own calculations"}], "energy_above_that_mixture_meV_per_atom": 60}, "notes_on_the_results": {"notes": ["Through its 6 Te, Ca shares faces with 2 Mn, edges with 6 Ca, and corners with 12 Mn. Through its 6 Te, Mn shares faces with 2 Ca, edges with 6 Mn, and corners with 12 Ca.", "The MnTe in the mixture lies 12 meV per atom below its usual form, which is in space group P6_3/mmc (COD 1537607)."], "on_the_method": {"known_error": "On compounds with a large volume per atom in our tests, it missed measured formation enthalpies by 0.06 eV per atom and volumes by 1.7% on average. Its competing phases and elements may have used any of our builds. Put on one zero, their energies agreed within 0.13 meV per atom in nine of ten, but about one magnetic run in fifty ended in another state."}}, "run_times": {"relaxation_and_ground_state": ["The learned potential PET-OMat, first guess at the structure, which DFT may not use (4 atoms): 11 s on 4 vCPUs (AMD EPYC).", "r²SCAN+rVV10 single point, 8 runs (spin-polarised): from 6 s (4 atoms, 192 k-points, light settings) to 14 s (8 atoms, 96 k-points, light settings) on 4 vCPUs (AMD EPYC), summing to 86 s.", "r²SCAN+rVV10 single point, 4 runs (spin-polarised): from 7 s (8 atoms, 288 k-points) to 23 s (16 atoms, 144 k-points) on 16 vCPUs (AMD EPYC), summing to 47 s.", "r²SCAN+rVV10 relaxation (4 atoms, 196 k-points, spin-polarised, 5 steps): 14 s on 4 vCPUs (AMD EPYC).", "r²SCAN+rVV10 single point with band energies, 4 runs (16 atoms, spin-polarised): from 11 s (18 k-points, bands at 12 k-points) to 44 s (144 k-points, bands at 48 k-points) on 16 vCPUs (AMD EPYC), summing to 2.0 min.", "r²SCAN+rVV10+SOC single point with band energies (16 atoms, 18 k-points, bands at 12 k-points): 29 s on 16 vCPUs (AMD EPYC).", "Together these used 60 vCPU-minutes."]}}